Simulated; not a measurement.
{"formula": "Fe7Co", "space_group": "C2/m", "property": "magnetic moments under pressure", "method": {"name": "r²SCAN, from cells of slightly less and more volume with the shape and atoms relaxed, at 0 K", "program": "dft", "known_error": "In our tests of r²SCAN on three strongly magnetic metals, the net moment's fall with pressure was within 12% of the measured one in two of them, but three times too small in YFe₂, and in 29 crystals whose d ln m/d ln V was 1 or more, another meta-GGA found no magnetic order in half, and typically differed by a factor of two in the rest."}, "notes": ["The remaining notes are on the crystal's structure and ground state.", "r²SCAN puts the magnetic metals Cr, Fe and Co too low in energy beside many of their compounds, so one that has been made can seem unstable, most of all where that element is among its competing phases.", "r²SCAN can give a metal moments that are too large, or that the real one lacks, and can choose the wrong order."], "structure": {"cell": {"a": 8.582, "b": 4.017, "c": 5.716, "beta": 109.66}, "sites": [["Fe", "2a", 0, 0, 0], ["Fe", "4i", 0.2452, 0, 0.3746], ["Fe", "4i", 0.2484, 0, 0.8719], ["Fe", "4i", 0.5008, 0, 0.7469], ["Co", "2c", 0, 0, 0.5]], "relaxed_in": "r²SCAN", "starting_structure": "a calculated one from the Alexandria database"}, "values": {"log_moment_slope_with_log_volume": 0.54, "hydrostatic_bulk_modulus_GPa": 181}, "ground_state": {"method": "r²SCAN", "program": "dft", "energy_above_hull_meV_per_atom": 5, "magnetic_order": "ferromagnetic"}, "notes_on_the_results": {"notes": ["With 2% less and more volume (steps of 0.02 in ln V), and the shape and atoms relaxed, in the same magnetic order, the pressure changes by +3.79 and −3.43 GPa, which is a bulk modulus of 181 GPa. Each 1% of volume changes a by 0.36%, b by 0.30% and c by 0.34%, and the angles too.", "The integral of the spin density's size, which is 2.86 μB per atom, changes by −1.09% when squeezed and by +1.08% when stretched, so d ln m/d ln V is 0.54. The net moment changes by −0.181 and +0.181 μB per formula unit."]}, "run_times": {"this_property": ["r²SCAN relaxation in a fixed cell, 7 runs (8 atoms, 972 k-points, spin-polarised): from 31 s (2 steps) to 48 s (3 steps) on 16 vCPUs, summing to 4.3 min."]}}